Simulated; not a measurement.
{"formula": "La4Rh2Ag5", "space_group": "P2/m", "property": "relaxed structure and formation energy", "method": {"name": "r²SCAN", "program": "dft", "known_error": "On alloys and other crystals with few anions or none in our tests, it missed measured formation enthalpies by 0.05 eV per atom and volumes by 1.5% on average. Its competing phases and elements may have used any of our builds. Put on one zero, their energies agreed within 0.13 meV per atom in nine of ten, but about one magnetic run in fifty ended in another state."}, "notes": ["A learned potential took the relaxation's first steps, and DFT finished it. No distortion of lower symmetry was looked for, except any that an order of spins or orbitals brings, so the crystal may be unstable against one.", "The hull is built from a list of measured and predicted phases of these elements, in the same method. Most of those were relaxed by a learned potential and then loosely by DFT, which in a few left the potential's cell as it was.", "In our tests the cohesive energies of 22 transition metals missed by 0.4 eV per atom on average, and a compound carries its elements' errors in proportion.", "The states at the Fermi level are averaged over about 0.1 eV.", "A label such as La1 counts that element's sites, in the structure's order.", "The formation energy is relative to double hcp La, fcc Rh and fcc Ag.", "Our list of phases has no other structure of this formula, so none was compared."], "structure": {"cell": {"a": 7.531, "b": 3.908, "c": 9.196, "beta": 94.53}, "sites": [["La", "2m", 0.2713, 0, 0.5665], ["La", "2m", 0.3122, 0, 0.1453], ["Rh", "2n", 0.4277, 0.5, 0.3476], ["Ag", "1b", 0, 0.5, 0], ["Ag", "2n", 0.0427, 0.5, 0.3197], ["Ag", "2n", 0.3097, 0.5, 0.8549]], "relaxed_in": "r²SCAN", "before_relaxation": {"source": "a calculated one from the Alexandria database", "space_group": "P2/m", "cell": {"a": 7.599, "b": 3.926, "c": 9.212, "beta": 94.36}, "sites": [["La", "2m", 0.2738, 0, 0.5679], ["La", "2m", 0.3093, 0, 0.1456], ["Rh", "2n", 0.4254, 0.5, 0.3496], ["Ag", "1b", 0, 0.5, 0], ["Ag", "2n", 0.0409, 0.5, 0.3248], ["Ag", "2n", 0.3168, 0.5, 0.8581]]}}, "values": {"formation_energy_eV_per_atom": -0.426, "energy_above_hull_meV_per_atom": 48, "cohesive_energy_eV_per_atom": 4.15, "band_gap_eV": 0.0, "states_at_fermi_level_per_eV_per_atom": 0.47, "unenhanced_sommerfeld_coefficient_mJ_per_K2_per_mol_of_atoms": 1.12, "density_g_per_cm3": 8.01, "volume_Å3_per_atom": 24.53, "magnetic_order": "none", "dimensions_of_bonding": 3, "is_polar": false, "nearest_neighbours_Å": {"Ag–Ag": 2.78, "La–Rh": 2.79, "Rh–Ag": 2.82}, "neighbours": {"La1": "4 Rh (2 at 3.05 and 2 at 3.10 Å), 6 Ag (2 at 3.29, 2 at 3.30 and 2 at 3.36 Å) and 5 La (1 at 3.75, 3 at 3.91 and 1 at 3.94 Å)", "La2": "2 Rh at 2.79 Å (89° apart), 8 Ag at 3.26 to 3.45 Å and 5 La (3 at 3.91, 1 at 3.94 and 1 at 4.04 Å)", "Rh": "6 La (2 at 2.79, 2 at 3.05 and 2 at 3.10 Å), 2 Ag at 2.82 and 2.89 Å and 1 Rh at 2.93 Å", "Ag1": "4 Ag (2 at 2.78 and 2 at 2.93 Å) and 4 La at 3.26 Å", "Ag2": "1 Rh at 2.89 Å, 3 Ag (1 at 2.93, 1 at 2.99 and 1 at 3.43 Å) and 6 La (2 at 3.30, 2 at 3.32 and 2 at 3.36 Å)", "Ag3": "2 Ag at 2.78 and 2.99 Å, 1 Rh at 2.82 Å and 6 La (2 at 3.29, 2 at 3.31 and 2 at 3.45 Å)"}, "lowest_mixture_of_other_formulas": [{"formula": "LaAg2", "space_group": "Imma", "share_of_atoms": 0.379, "formation_energy_eV_per_atom": -0.3, "structure_is_from": "the Materials Project"}, {"formula": "LaRh", "space_group": "P6_3/mmc", "share_of_atoms": 0.364, "formation_energy_eV_per_atom": -0.812, "structure_is_from": "Alexandria"}, {"formula": "La14Ag51", "space_group": "P-6", "share_of_atoms": 0.257, "formation_energy_eV_per_atom": -0.253, "structure_is_from": "the Materials Project"}], "energy_above_that_mixture_meV_per_atom": 48}, "notes_on_the_results": {"notes": ["No lower state came from starting with parallel or opposed spins."]}, "run_times": {"relaxation_and_ground_state": ["The learned potential PET-MAD, first guess at the structure, which DFT may not use (11 atoms): 10 s on 4 vCPUs (Intel Xeon).", "r²SCAN single point, 3 runs (11 atoms): from 17 s (120 k-points, light settings) to 23 s (36 k-points, spin-polarised) on 4 vCPUs (AMD EPYC), summing to 60 s.", "r²SCAN single point, 9 runs: from 11 s (11 atoms, 120 k-points, spin-polarised, light settings) to 27 s (22 atoms, 60 k-points, spin-polarised, light settings) on 16 vCPUs (AMD EPYC), summing to 2.5 min.", "r²SCAN relaxation (11 atoms, 140 k-points, 6 steps): 18 s on 16 vCPUs (AMD EPYC).", "r²SCAN single point with band energies (11 atoms, 168 k-points, bands at 251 k-points): 20 s on 16 vCPUs (AMD EPYC).", "Together these used 54 vCPU-minutes."]}}